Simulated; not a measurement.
{"series": "Core levels after adsorption of AlMe3 on hydroxylated amorphous oxides", "what_changes": "the oxide", "about": "These values are gathered from the members' own records, and the series may have further members that aren't given here. A pair of members is compared in the methods that have both. The methods disagree on it if two put it in opposite orders, each by more than any stated margin, and it's otherwise too close to tell if one is within that margin. Signs are counted likewise. A percentage is null where the mean size is within the margin. Agreement between methods doesn't show that they're right.", "quantities": [{"quantity": "Al 2p3/2 binding energy from the clean face's vacuum level, in eV", "methods_and_checks": ["Plane-wave PAW DFT in VASP 6.6.1, as the difference of total energies with and without a core hole, corrected on a surface for the hole's periodic images. Each functional takes the same structure, which r²SCAN+rVV10 in our DFT code relaxed, mostly from a learned potential's proposal. Each element's binding energies are tied to one measured line, so the functionals' agreement on their size shows little, and it's their changes between members that test them. The runs have a frozen core, and on our test molecules r²SCAN's 2p shifts of Al, Si, P and S were on average 6 to 7% larger than all-electron PySCF's, by up to 0.6 eV, and some metals' were off by as large a share or more. A small shift whose initial- and final-state parts nearly cancel can be off by a larger one. A member with unlike atoms of an element gives the sort that its note names. Unless the quantity names an element, that atom can be of another element from one member to the next, as the one that binds comes first. Outside metals each face has its own zero, its vacuum level, so a change of binding energy between faces includes that of their potentials, and spectra wouldn't show it as it stands. Members can differ in their site and coverage, and their own records have the known errors."], "members": [{"member": "amorphous Al₂O₃ with 7.2 OH per nm²", "note": "2p3/2 of Al in AlMe3, bonded to 3 C, and to O of the surface; its sort is unchecked against measurements", "r²SCAN": 77.0, "HSE06": 76.92, "PBEsol": 76.91}, {"member": "amorphous SiO₂ with 4.1 OH per nm²", "note": "2p3/2 of Al in AlMe3, bonded to 3 C, and to O of the surface; its sort is unchecked against measurements", "r²SCAN": 77.7, "HSE06": 77.64, "PBEsol": 77.61}, {"member": "amorphous InGaZnO₄ with 6.9 OH per nm²", "note": "2p3/2 of Al in AlMe3, bonded to 3 C, and to O of the surface; its sort is unchecked against measurements", "r²SCAN": 77.0, "HSE06": 76.96, "PBEsol": 76.9}, {"member": "amorphous HfO₂ with 6.7 OH per nm²", "note": "2p3/2 of Al in AlMe3, bonded to 3 C, and to O of the surface; its sort is unchecked against measurements", "r²SCAN": 77.16, "HSE06": 77.14, "PBEsol": 77.06}], "agreement": {"margin": 0.1, "all methods": {"on_each_member's_sign": {"agree": 4, "disagree": 0}, "on_each_pair's_order": {"agree": 5, "disagree": 0, "too_close_to_tell": 1}}, "HSE06 against r²SCAN": {"on_each_member's_sign": {"agree": 4, "disagree": 0}, "on_each_pair's_order": {"agree": 5, "disagree": 0, "too_close_to_tell": 1}, "mean_difference": -0.05, "mean_absolute_difference_as_percent_of_the_mean_size": 0.1, "mean_absolute_difference_in_changes_between_members_as_percent_of_their_mean_size": 8.8}, "PBEsol against r²SCAN": {"on_each_member's_sign": {"agree": 4, "disagree": 0}, "on_each_pair's_order": {"agree": 5, "disagree": 0, "too_close_to_tell": 1}, "mean_difference": -0.095, "mean_absolute_difference_as_percent_of_the_mean_size": 0.1, "mean_absolute_difference_in_changes_between_members_as_percent_of_their_mean_size": 1.8}}}, {"quantity": "shift from free AlMe3's Al bonded to 3 C, in eV", "methods_and_checks": ["Plane-wave PAW DFT in VASP 6.6.1, as the difference of total energies with and without a core hole, corrected on a surface for the hole's periodic images. Each functional takes the same structure, which r²SCAN+rVV10 in our DFT code relaxed, mostly from a learned potential's proposal. Each element's binding energies are tied to one measured line, so the functionals' agreement on their size shows little, and it's their changes between members that test them. The runs have a frozen core, and on our test molecules r²SCAN's 2p shifts of Al, Si, P and S were on average 6 to 7% larger than all-electron PySCF's, by up to 0.6 eV, and some metals' were off by as large a share or more. A small shift whose initial- and final-state parts nearly cancel can be off by a larger one. A member with unlike atoms of an element gives the sort that its note names. Unless the quantity names an element, that atom can be of another element from one member to the next, as the one that binds comes first. Outside metals each face has its own zero, its vacuum level, so a change of binding energy between faces includes that of their potentials, and spectra wouldn't show it as it stands. Members can differ in their site and coverage, and their own records have the known errors."], "members": [{"member": "amorphous Al₂O₃ with 7.2 OH per nm²", "note": "2p3/2 of Al in AlMe3, bonded to 3 C, and to O of the surface; counted from free AlMe3's Al bonded to 3 C; its sort is unchecked against measurements", "r²SCAN": -2.34, "HSE06": -2.38, "PBEsol": -2.41}, {"member": "amorphous SiO₂ with 4.1 OH per nm²", "note": "2p3/2 of Al in AlMe3, bonded to 3 C, and to O of the surface; counted from free AlMe3's Al bonded to 3 C; its sort is unchecked against measurements", "r²SCAN": -1.64, "HSE06": -1.66, "PBEsol": -1.7}, {"member": "amorphous InGaZnO₄ with 6.9 OH per nm²", "note": "2p3/2 of Al in AlMe3, bonded to 3 C, and to O of the surface; counted from free AlMe3's Al bonded to 3 C; its sort is unchecked against measurements", "r²SCAN": -2.34, "HSE06": -2.34, "PBEsol": -2.42}, {"member": "amorphous HfO₂ with 6.7 OH per nm²", "note": "2p3/2 of Al in AlMe3, bonded to 3 C, and to O of the surface; counted from free AlMe3's Al bonded to 3 C; its sort is unchecked against measurements", "r²SCAN": -2.18, "HSE06": -2.16, "PBEsol": -2.26}], "agreement": {"margin": 0.1, "all methods": {"on_each_member's_sign": {"agree": 4, "disagree": 0}, "on_each_pair's_order": {"agree": 5, "disagree": 0, "too_close_to_tell": 1}}, "HSE06 against r²SCAN": {"on_each_member's_sign": {"agree": 4, "disagree": 0}, "on_each_pair's_order": {"agree": 5, "disagree": 0, "too_close_to_tell": 1}, "mean_difference": -0.01, "mean_absolute_difference_as_percent_of_the_mean_size": 0.9, "mean_absolute_difference_in_changes_between_members_as_percent_of_their_mean_size": 8.8}, "PBEsol against r²SCAN": {"on_each_member's_sign": {"agree": 4, "disagree": 0}, "on_each_pair's_order": {"agree": 5, "disagree": 0, "too_close_to_tell": 1}, "mean_difference": -0.0725, "mean_absolute_difference_as_percent_of_the_mean_size": 3.4, "mean_absolute_difference_in_changes_between_members_as_percent_of_their_mean_size": 3.1}}}, {"quantity": "C 1s binding energy from the clean face's vacuum level, in eV", "methods_and_checks": ["Plane-wave PAW DFT in VASP 6.6.1, as the difference of total energies with and without a core hole, corrected on a surface for the hole's periodic images. Each functional takes the same structure, which r²SCAN+rVV10 in our DFT code relaxed, mostly from a learned potential's proposal. Each element's binding energies are tied to one measured line, so the functionals' agreement on their size shows little, and it's their changes between members that test them. The runs have a frozen core, and on our test molecules r²SCAN's 2p shifts of Al, Si, P and S were on average 6 to 7% larger than all-electron PySCF's, by up to 0.6 eV, and some metals' were off by as large a share or more. A small shift whose initial- and final-state parts nearly cancel can be off by a larger one. A member with unlike atoms of an element gives the sort that its note names. Unless the quantity names an element, that atom can be of another element from one member to the next, as the one that binds comes first. Outside metals each face has its own zero, its vacuum level, so a change of binding energy between faces includes that of their potentials, and spectra wouldn't show it as it stands. Members can differ in their site and coverage, and their own records have the known errors."], "members": [{"member": "amorphous Al₂O₃ with 7.2 OH per nm²", "note": "1s of C in AlMe3, bonded to 3 H and Al; its sort is unchecked against measurements", "r²SCAN": 287.87, "HSE06": 287.89, "PBEsol": 287.93}, {"member": "amorphous SiO₂ with 4.1 OH per nm²", "note": "1s of C in AlMe3, bonded to 3 H and Al; the mean of 2 at 288.09 and 1 at 288.65 in r²SCAN; its sort is unchecked against measurements", "r²SCAN": 288.28, "HSE06": 288.31, "PBEsol": 288.35}, {"member": "amorphous InGaZnO₄ with 6.9 OH per nm²", "note": "1s of C in AlMe3, bonded to 3 H and Al; the mean of 1 at 287.68 and 2 at 287.86 in r²SCAN; its sort is unchecked against measurements", "r²SCAN": 287.8, "HSE06": 287.86, "PBEsol": 287.84}, {"member": "amorphous HfO₂ with 6.7 OH per nm²", "note": "1s of C in AlMe3, bonded to 3 H and Al, and to Hf of the surface; its sort is unchecked against measurements", "r²SCAN": 288.35, "HSE06": 288.43, "PBEsol": 288.4}], "agreement": {"margin": 0.1, "all methods": {"on_each_member's_sign": {"agree": 4, "disagree": 0}, "on_each_pair's_order": {"agree": 4, "disagree": 0, "too_close_to_tell": 2}}, "HSE06 against r²SCAN": {"on_each_member's_sign": {"agree": 4, "disagree": 0}, "on_each_pair's_order": {"agree": 4, "disagree": 0, "too_close_to_tell": 2}, "mean_difference": 0.0475, "mean_absolute_difference_as_percent_of_the_mean_size": 0.0, "mean_absolute_difference_in_changes_between_members_as_percent_of_their_mean_size": 10.2}, "PBEsol against r²SCAN": {"on_each_member's_sign": {"agree": 4, "disagree": 0}, "on_each_pair's_order": {"agree": 4, "disagree": 0, "too_close_to_tell": 2}, "mean_difference": 0.055, "mean_absolute_difference_as_percent_of_the_mean_size": 0.0, "mean_absolute_difference_in_changes_between_members_as_percent_of_their_mean_size": 4.9}}}, {"quantity": "shift from free AlMe3's C bonded to 3 H and Al, in eV", "methods_and_checks": ["Plane-wave PAW DFT in VASP 6.6.1, as the difference of total energies with and without a core hole, corrected on a surface for the hole's periodic images. Each functional takes the same structure, which r²SCAN+rVV10 in our DFT code relaxed, mostly from a learned potential's proposal. Each element's binding energies are tied to one measured line, so the functionals' agreement on their size shows little, and it's their changes between members that test them. The runs have a frozen core, and on our test molecules r²SCAN's 2p shifts of Al, Si, P and S were on average 6 to 7% larger than all-electron PySCF's, by up to 0.6 eV, and some metals' were off by as large a share or more. A small shift whose initial- and final-state parts nearly cancel can be off by a larger one. A member with unlike atoms of an element gives the sort that its note names. Unless the quantity names an element, that atom can be of another element from one member to the next, as the one that binds comes first. Outside metals each face has its own zero, its vacuum level, so a change of binding energy between faces includes that of their potentials, and spectra wouldn't show it as it stands. Members can differ in their site and coverage, and their own records have the known errors."], "members": [{"member": "amorphous Al₂O₃ with 7.2 OH per nm²", "note": "1s of C in AlMe3, bonded to 3 H and Al; counted from free AlMe3's C bonded to 3 H and Al; its sort is unchecked against measurements", "r²SCAN": -1.58, "HSE06": -1.59, "PBEsol": -1.61}, {"member": "amorphous SiO₂ with 4.1 OH per nm²", "note": "1s of C in AlMe3, bonded to 3 H and Al; the mean of 2 at -1.37 and 1 at -0.80 in r²SCAN; counted from free AlMe3's C bonded to 3 H and Al; its sort is unchecked against measurements", "r²SCAN": -1.18, "HSE06": -1.17, "PBEsol": -1.19}, {"member": "amorphous InGaZnO₄ with 6.9 OH per nm²", "note": "1s of C in AlMe3, bonded to 3 H and Al; the mean of 1 at -1.78 and 2 at -1.59 in r²SCAN; counted from free AlMe3's C bonded to 3 H and Al; its sort is unchecked against measurements", "r²SCAN": -1.65, "HSE06": -1.62, "PBEsol": -1.7}, {"member": "amorphous HfO₂ with 6.7 OH per nm²", "note": "1s of C in AlMe3, bonded to 3 H and Al, and to Hf of the surface; counted from free AlMe3's C bonded to 3 H and Al; its sort is unchecked against measurements", "r²SCAN": -1.1, "HSE06": -1.05, "PBEsol": -1.14}], "agreement": {"margin": 0.1, "all methods": {"on_each_member's_sign": {"agree": 4, "disagree": 0}, "on_each_pair's_order": {"agree": 4, "disagree": 0, "too_close_to_tell": 2}}, "HSE06 against r²SCAN": {"on_each_member's_sign": {"agree": 4, "disagree": 0}, "on_each_pair's_order": {"agree": 4, "disagree": 0, "too_close_to_tell": 2}, "mean_difference": 0.02, "mean_absolute_difference_as_percent_of_the_mean_size": 1.8, "mean_absolute_difference_in_changes_between_members_as_percent_of_their_mean_size": 9.8}, "PBEsol against r²SCAN": {"on_each_member's_sign": {"agree": 4, "disagree": 0}, "on_each_pair's_order": {"agree": 4, "disagree": 0, "too_close_to_tell": 2}, "mean_difference": -0.0325, "mean_absolute_difference_as_percent_of_the_mean_size": 2.4, "mean_absolute_difference_in_changes_between_members_as_percent_of_their_mean_size": 6.3}}}, {"quantity": "shift from the substrate's own line, of a surface atom that the species has changed, in eV", "methods_and_checks": ["Plane-wave PAW DFT in VASP 6.6.1, as the difference of total energies with and without a core hole, corrected on a surface for the hole's periodic images. Each functional takes the same structure, which r²SCAN+rVV10 in our DFT code relaxed, mostly from a learned potential's proposal. Each element's binding energies are tied to one measured line, so the functionals' agreement on their size shows little, and it's their changes between members that test them. The runs have a frozen core, and on our test molecules r²SCAN's 2p shifts of Al, Si, P and S were on average 6 to 7% larger than all-electron PySCF's, by up to 0.6 eV, and some metals' were off by as large a share or more. A small shift whose initial- and final-state parts nearly cancel can be off by a larger one. A member with unlike atoms of an element gives the sort that its note names. Unless the quantity names an element, that atom can be of another element from one member to the next, as the one that binds comes first. Outside metals each face has its own zero, its vacuum level, so a change of binding energy between faces includes that of their potentials, and spectra wouldn't show it as it stands. Members can differ in their site and coverage, and their own records have the known errors."], "members": [{"member": "amorphous Al₂O₃ with 7.2 OH per nm²", "note": "1s of surface O bonded to H and Al, and to Al of the species; its sort is unchecked against measurements", "r²SCAN": 1.6, "HSE06": 1.58, "PBEsol": 1.51}, {"member": "amorphous SiO₂ with 4.1 OH per nm²", "note": "1s of surface O bonded to H and Si, and to Al of the species; its sort is unchecked against measurements", "r²SCAN": 0.54, "HSE06": 0.55, "PBEsol": 0.51}, {"member": "amorphous InGaZnO₄ with 6.9 OH per nm²", "note": "1s of surface O bonded to H and Ga, and to Al of the species; its sort is unchecked against measurements", "r²SCAN": 2.63, "HSE06": 2.66, "PBEsol": 2.46}, {"member": "amorphous HfO₂ with 6.7 OH per nm²", "note": "4f7/2 of surface Hf bonded to 6 O, and to C of the species; its sort is unchecked against measurements", "r²SCAN": 0.87, "HSE06": 0.93, "PBEsol": 0.76}], "agreement": {"margin": 0.1, "all methods": {"on_each_member's_sign": {"agree": 4, "disagree": 0}, "on_each_pair's_order": {"agree": 6, "disagree": 0}}, "HSE06 against r²SCAN": {"on_each_member's_sign": {"agree": 4, "disagree": 0}, "on_each_pair's_order": {"agree": 6, "disagree": 0}, "mean_difference": 0.02, "mean_absolute_difference_as_percent_of_the_mean_size": 2.1, "mean_absolute_difference_in_changes_between_members_as_percent_of_their_mean_size": 3.7}, "PBEsol against r²SCAN": {"on_each_member's_sign": {"agree": 4, "disagree": 0}, "on_each_pair's_order": {"agree": 6, "disagree": 0}, "mean_difference": -0.1, "mean_absolute_difference_as_percent_of_the_mean_size": 7.1, "mean_absolute_difference_in_changes_between_members_as_percent_of_their_mean_size": 6.3}}}]}